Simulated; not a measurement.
{"formula": "GaAlO3", "space_group": "C2/m", "property": "point defect", "of": {"defect": "Al on Ga's site"}, "method": {"name": "HSE06 supercell at one k-point, with the atoms relaxed from where r²SCAN left them after a search in PBEsol, and corrected for its size, with r²SCAN's changes of energy in a larger supercell of 190 atoms", "program": "VASP 6.6.1, with our DFT code for the band gap and the permittivities, and pydefect 0.10.1 for the correction", "known_error": "This sort of defect wasn't checked systematically, but donors' levels deeper than 0.1 eV were 0.3 eV from measured ones on average, and anion vacancies' 0.5 eV; those tests had no larger supercell and no relaxation in the hybrid."}, "notes": ["Charges from +2 to −2 were calculated, in a supercell of 100 atoms whose images lie 10.3 Å apart. There, at one mean-value k-point, away from Γ, VASP relaxed 24 defect structures with PBEsol, and then, with r²SCAN, the best at each charge that the defect held. A relaxation stops, often at its first step in the second functional, once it is predicted to gain under 4 meV more in the first or 8 meV in the second, and that gain is counted. One that runs out of steps may have up to 50 meV left. The size correction (after Kumagai and Oba) uses a static permittivity of 8.4 to 11.1 by axis.", "An electron that might trap itself beside it wasn't sought.", "The remaining notes are on the crystal's structure and ground state.", "The gap in r²SCAN is typically 20 to 30% too narrow, by our tests."], "caution": "Some of these results are doubtful; see the notes after them.", "structure": {"cell": {"a": 12.003, "b": 2.954, "c": 5.724, "beta": 104.26}, "sites": [["Ga", "4i", 0.0915, 0, 0.2969], ["Al", "4i", 0.3399, 0, 0.1816], ["O", "4i", 0.1651, 0, 0.6174], ["O", "4i", 0.1751, 0, 0.0611], ["O", "4i", 0.4988, 0, 0.2409]], "relaxed_in": "r²SCAN", "starting_structure": "an ordered model of a disordered alloy, made by putting other elements into a structure from the Materials Project or the Crystallography Open Database and relaxing it with the learned potential PET-OMat"}, "values": {"stable_charges": null, "transition_levels": null}, "ground_state": {"method": "r²SCAN", "program": "our DFT code", "energy_above_hull_meV_per_atom": 2, "magnetic_order": "none"}, "notes_on_the_results": {"notes": ["VASP then relaxed the perfect cell and three of the defect's structures in HSE06, on the same lattice. The perfect cell's atoms moved by up to 0.01 Å, which gained 0.04 eV, and the defect's structures were given the same moves beforehand. The valence-band top is the perfect cell's highest level, moved by r²SCAN's step from its k-point to the true top. The gap of 5.19 eV is HSE06's by our DFT code on r²SCAN's structure, plus the 0.05 eV by which relaxing widened it at the cell's k-point.", "With r²SCAN, VASP also relaxed the states that are stable or nearly so in a larger supercell, of 190 atoms whose images lie 13.1 Å apart, and corrected them likewise. That changed their energies by 0.00 eV at +1 and −0.01 eV at 0. HSE06 wasn't run in that cell, and its energies at those charges are given the same changes.", "Its levels in HSE06 aren't settled, since the study in r²SCAN, with self-interaction taken out, traps a hole on it, and the hybrid binds it less than that study does, and by under 0.6 eV if at all, starting from a structure from that study.", "Counting from the valence-band top, the study from r²SCAN's energies, in HSE06's gap of 5.14 eV on r²SCAN's structure, has (+1/0) at 0.61 eV. That study's energy at a charge of +1 isn't plain r²SCAN's, whose self-interaction tends to spread a carrier. The trapped hole's energy is taken from its orbital, as calculated in the same structure without that carrier. Not all of that study's levels are settled.", "These further numbers aren't settled. By HSE06's own states, at +2, +1 and 0, (+1/0) lies 0.06 eV inside the valence band, and the charge is 0 throughout the gap."]}, "run_times": {"this_property": ["Our DFT code, r²SCAN single point (10 atoms, 96 k-points): 6 s on 4 vCPUs (AMD EPYC).", "Our DFT code, HSE06 single point with band energies (10 atoms, 80 k-points, bands at 3 k-points): 32 s on 16 vCPUs (AMD EPYC).", "Our DFT code, r²SCAN single point with band energies (10 atoms, 200 k-points, bands at 4 k-points): 9 s on 4 vCPUs (AMD EPYC).", "Our DFT code, r²SCAN DFPT Γ-point phonons, permittivity and Born charges with their ground state (10 atoms, 96 k-points, further k-points of its own for the field's response): 14 s on 16 vCPUs (AMD EPYC).", "pydefect, finite-size charge corrections, 29 runs: 2 to 6 s each on 4 vCPUs, summing to 76 s.", "Its runs, timed or not, include those on the perfect crystal, and the semilocal search for the defect's structures."]}}